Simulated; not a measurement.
{"formula": "Ca8RhAg2", "space_group": "C2/m", "property": "Bader charges", "method": {"name": "r²SCAN, with Bader's analysis of the density", "program": "our DFT code", "known_error": "In our tests on over 100 crystals, our DFT code's and VASP's mean charges of an element differed by 0.01 e in the median, and by about 0.3 e at most, in perchlorates, where our DFT code's match a calculation with all the electrons."}, "notes": ["Sites are numbered by element in the order of the structure's list, and are given only where an element's atoms differ by 0.05 e or more.", "A Bader charge is not an oxidation state: in a salt it's usually smaller, and in an alloy it also counts how the atoms share the space.", "Our own script averages the atoms' charges, and gives any maximum of the density on a bond between two like atoms of a non-metal or metalloid to those atoms.", "Electrons between the atoms, as in an electride, count as an atom's unless the density has a maximum there."], "structure": {"cell": {"a": 22.474, "b": 4.251, "c": 7.765, "beta": 92.26}, "sites": [["Ca", "4i", 0.1029, 0, 0.521], ["Ca", "4i", 0.1223, 0, 0.0198], ["Ca", "4i", 0.2661, 0, 0.2924], ["Ca", "4i", 0.4947, 0, 0.7719], ["Rh", "2a", 0, 0, 0], ["Ag", "4i", 0.3352, 0, 0.69]], "relaxed_in": "r²SCAN", "starting_structure": "a calculated one from the Alexandria database"}, "values": {"mean_charges_e": {"Ca": 1.0, "Rh": -2.87, "Ag": -2.4}, "charges_of_unlike_sites_e": {"Ca1": 0.68, "Ca2": 1.13, "Ca3": 1.1, "Ca4": 1.1}, "mean_basin_volumes_Å3": {"Ca": 24.3, "Rh": 53.9, "Ag": 58.0}, "electrons_outside_the_atoms_per_formula_unit": 0.33}, "ground_state": {"method": "r²SCAN", "program": "our DFT code", "energy_above_hull_meV_per_atom": 57, "magnetic_order": "none"}, "notes_on_the_results": {"notes": ["The density has maxima away from the nuclei, whose 0.33 electrons per formula unit belong to no atom."]}, "run_times": {"this_property": ["Our DFT code, r²SCAN single point with Bader charges (11 atoms, 288 k-points): 27 s on 16 vCPUs (Intel Xeon)."]}}